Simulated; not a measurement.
{"formula": "SiS2", "space_group": "I-42d", "property": "electronic permittivity and Born charges", "method": {"name": "HSE06 perturbation theory, with the ions held, on the structure from r²SCAN", "program": "dft", "known_error": "In our tests of HSE06 on 19 crystals without moments, the electronic permittivity was typically 2% from the measured one, and at worst 35% too low."}, "notes": ["The indices and the reflectance, at normal incidence, hold well below the gap and above the vibrations, and the polarisability is by Clausius and Mossotti's relation. A single permittivity is a mean over directions, and the single index and the reflectance follow from the mean electronic permittivity. The principal indices are listed lowest first, and the birefringence is their spread.", "Tensors have x along a and y in the plane of a and b, and a Born tensor is that of the atom at its site's listed position, with a row for each direction of the field.", "The structure's stability wasn't tested in HSE06.", "The remaining notes are on the crystal's structure and ground state.", "The measured crystal that matches it was made under high pressure, and may be only metastable at normal pressure.", "A real form can lie above another if it is made at high pressure or temperature. DFT can also misrank two forms, as r²SCAN puts rutile above anatase, and hcp Co above bcc.", "The gap in r²SCAN is typically 20 to 30% too narrow, by our tests."], "caution": "The crystal's structure or ground state is in some doubt; see the notes after the results.", "structure": {"cell": {"a": 5.553, "c": 8.698}, "sites": [["Si", "4a", 0, 0, 0], ["S", "8d", 0.2177, 0.25, 0.125]], "relaxed_in": "r²SCAN", "starting_structure": "a measured one from the Crystallography Open Database"}, "values": {"electronic_permittivity": 4.7, "refractive_index": 2.17, "principal_refractive_indices": [2.161, 2.161, 2.181], "birefringence": 0.019, "reflectance_below_the_gap": 0.136, "electronic_polarisability_Å3_per_formula_unit": 8.84, "electronic_permittivity_tensor": [[4.67, 0, 0], [0, 4.67, 0], [0, 0, 4.76]], "born_charges_e": [{"site": "Si", "mean": 3.0, "tensor": [[2.98, -1.0, 0], [1.0, 2.98, 0], [0, 0, 3.04]]}, {"site": "S", "mean": -1.5, "tensor": [[-1.03, 0, 0], [0, -1.95, -0.84], [0, -0.8, -1.52]]}]}, "ground_state": {"method": "r²SCAN", "program": "dft", "energy_above_hull_meV_per_atom": 22, "magnetic_order": "none"}, "notes_on_the_results": {"notes": ["The remaining notes are on the crystal's structure and ground state.", "The crystal lies 22 meV per atom above another structure of this formula, one built by analogy with a form of GeS₂, in space group P2_1/c, whose strongest bonds, judged by their lengths, form layers."]}, "run_times": {"this_property": ["HSE06 single point (6 atoms, 16 k-points): 3 s on 16 vCPUs (AMD EPYC).", "HSE06 DFPT permittivity and Born charges with their ground state (6 atoms, 16 k-points): 33 s on 16 vCPUs (Intel Xeon).", "HSE06 DFPT permittivity and Born charges with their ground state (6 atoms, 75 k-points, 144-point k-mesh for the field's response in a reduced basis, 3×3×3 k-mesh for the exact exchange in that response): 9.7 min on 32 vCPUs (AMD EPYC).", "Together these used 5.3 vCPU-hours."]}}